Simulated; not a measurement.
{"material": "amorphous SiO₂/largely crystalline HfO₂ with an oxide layer of Li", "family": "dipole layers between amorphous silica and largely crystalline hafnia", "design": {"dopant": "Li", "codopant": null, "share": 50}, "added_cations_1e14_per_cm2": {"Li": 7.26}, "method": "Learned potentials made this structure. NEP89 quenched the two films, and PET-MAD relaxed them, and then, with every mass set to 25 u, melted the middle of the stack at 5000 K, held it at 3200 K for 4.5 ps, cooled it to 1400 K in 9 ps and then to 100 K, and relaxed it. r²SCAN at 500 eV (PAW, Γ point, dipole correction) then relaxed it for up to 12 steps, towards 0.12 eV/Å. Atoms tagged 0 stayed where the potentials put them, and those tagged 2 moved as one body. The undoped stacks' and crystalline oxides' values were calculated beforehand in the DFT code, with the same PAW files. A threshold shift is the vacuum step of a blank, which is the same stack with a layer of HfO₂, less this stack's.", "check_against_measurements": "This method missed its check: for six elements, differences between mean shifts were 0.32 V off, where 0.25 was allowed and predicting no change gives 0.44. That supports a large change's direction, and not its size. The other quantities are unchecked. No measured shift was compared for Li.", "limits": "There is no silicon channel, gate metal or fixed charge, and the layer was put at the interface by hand. The potentials have no explicit long-range electrostatics. PET-MAD's energies favour large dipoles more than r²SCAN's do, so it probably exaggerates differences between layers. The slab's free faces can set its gap. The melt's height is fixed by an assumed volume for each oxide, which the added thickness mostly repeats.", "note": "This is one small glass. Its step scatters from glass to glass by 0.6 to 1.2 V, depending on the layer, so only the mean of many is a prediction. A state's shares are as the DFT code divides it among the atoms, and another division would give other shares.", "zero_of_the_shifts": "The blank only adds HfO₂ to HfO₂, which should shift nothing, yet its vacuum step lies 0.26 ± 0.05 V from that of the stack with no layer, for an unknown cause. So the zero of these shifts is unsure by about that much, and those from the blank were mostly more negative than the measured ones.", "threshold_shift_of_all_cells_V": {"mean": -0.852, "standard_error": 0.079, "cells": 126, "mean_from_the_stack_with_no_layer": -0.586}, "r2SCAN": {"vacuum_step_hafnia_less_silica_eV": 0.471, "slab_gap_eV": 3.645, "highest_filled_state_shares": {"O": 0.94, "Si": 0.0, "Hf": 0.03, "Li": 0.02}, "lowest_empty_state_shares": {"O": 0.65, "Si": 0.32, "Hf": 0.0, "Li": 0.03}, "threshold_shift_V": -1.888, "largest_force_left_eV_per_angstrom": 0.094, "dopants": {"Li": {"effective_coordination_number": 2.84, "oxygen_bond_angstrom": 1.92, "share_of_its_oxygens_on_Si": 0.54, "share_of_its_oxygens_on_Hf": 0.83}}, "Si_O_Si_bridges": 37, "oxygens_on_one_Si": 22, "O_O_bonds": 0}, "structure_from_the_learned_potentials": {"cell_angstrom": [10.5, 10.5, 28.0], "elements": "O O O O O O Si O O O O O Si Si O O Si O O Si O O Si Si O O O Si O Si Si O O O O O Si O O O Si O O Si Si Si O Si Si Si Si Si O O Si Si O O O O O Si O O Si O O O O O O O Hf O Hf Hf O Hf Hf Hf O Hf O O O O O O O Hf Hf O Hf Hf O O O O Hf O O O Hf O O O O Hf O O O O O Hf O O O Hf Hf Hf O Hf O O O Hf Hf O O O O O O O O O O Hf Hf O O O Hf O O Li Li Li O Li O Li O Li Li Li", "tags": "110111010000111101000011111101010110011010100010111110011111100110000001211121212222122121212111212211212112111221112111122221221122122221211122111111111111", "positions_angstrom": [[7.886, 5.117, 10.83], [3.762, 2.98, 12.424], [5.738, 10.232, 6.513], [2.098, 7.862, 18.342], [6.964, 1.788, 13.948], [3.885, 4.709, 10.309], [6.43, 6.566, 7.742], [0.084, 6.509, 11.58], [1.25, 0.537, 7.626], [0.655, 1.933, 5.506], [3.642, 8.702, 6.951], [6.142, 5.999, 9.263], [6.805, 6.341, 10.775], [4.016, 6.333, 10.568], [10.047, 1.281, 9.321], [8.61, 2.85, 11.957], [0.728, 7.141, 8.142], [2.158, 1.829, 9.717], [9.621, 7.134, 5.596], [8.644, 1.46, 8.481], [10.139, 5.967, 7.9], [3.02, 0.403, 5.833], [2.357, 7.607, 16.754], [0.224, 1.123, 15.327], [7.328, 10.336, 15.689], [10.05, 10.209, 14.953], [6.596, 9.743, 13.137], [0.345, 5.467, 12.788], [0.461, 9.756, 5.401], [3.154, 4.682, 15.949], [0.999, 1.764, 8.663], [4.606, 2.098, 10.076], [2.16, 6.698, 7.49], [1.033, 7.672, 9.595], [4.671, 5.24, 15.885], [4.944, 6.432, 7.027], [1.363, 0.512, 6.01], [7.834, 2.585, 9.424], [3.055, 3.47, 16.992], [7.773, 0.113, 8.254], [3.54, 0.954, 9.794], [8.379, 9.39, 6.084], [7.504, 7.777, 11.164], [7.14, 9.61, 7.141], [4.124, 10.233, 6.891], [3.674, 7.267, 7.662], [6.1, 3.491, 11.381], [10.28, 2.947, 6.491], [1.294, 7.474, 11.149], [6.452, 0.318, 14.379], [2.252, 10.134, 12.175], [7.647, 3.466, 10.831], [10.28, 2.382, 14.357], [0.056, 8.493, 7.547], [9.87, 8.713, 6.094], [4.517, 3.386, 11.041], [1.404, 1.004, 12.308], [1.009, 6.324, 13.994], [5.348, 6.447, 11.522], [8.727, 9.961, 11.54], [4.931, 0.407, 14.923], [9.252, 5.818, 6.544], [8.962, 2.128, 7.029], [2.734, 6.802, 11.442], [7.872, 8.951, 12.427], [9.746, 4.379, 5.9], [3.961, 7.389, 9.257], [6.796, 8.162, 7.805], [7.65, 5.815, 6.949], [4.055, 0.388, 8.384], [0.745, 3.134, 7.806], [1.19, 8.916, 11.852], [5.23, 6.707, 21.069], [8.716, 6.935, 19.023], [3.222, 10.116, 15.483], [6.696, 5.542, 15.672], [5.229, 2.823, 22.542], [6.87, 3.54, 18.564], [3.48, 4.119, 22.172], [10.265, 2.792, 18.406], [1.73, 2.824, 22.545], [6.981, 9.37, 22.17], [10.48, 0.341, 20.784], [6.98, 2.87, 20.588], [2.929, 9.624, 13.527], [5.232, 8.076, 22.54], [5.23, 0.016, 22.594], [7.091, 7.468, 16.09], [3.478, 2.869, 20.588], [10.407, 5.405, 15.591], [3.48, 9.37, 22.17], [8.78, 4.023, 18.895], [6.978, 4.12, 22.172], [1.908, 2.733, 13.3], [4.908, 3.963, 18.776], [9.857, 7.12, 16.259], [3.48, 0.342, 20.781], [6.764, 5.457, 17.688], [8.728, 6.706, 21.07], [10.483, 8.12, 20.584], [3.277, 0.144, 17.575], [1.879, 1.142, 15.081], [10.48, 9.367, 22.171], [8.64, 1.393, 18.936], [3.481, 5.592, 20.783], [3.904, 8.23, 16.613], [5.913, 9.434, 18.22], [1.73, 6.706, 21.068], [1.679, 1.883, 18.987], [0.296, 4.355, 17.266], [8.56, 8.185, 13.674], [8.73, 8.075, 22.541], [8.73, 0.016, 22.599], [7.2, 0.481, 17.776], [10.47, 1.409, 16.895], [1.076, 4.132, 12.229], [10.481, 2.867, 20.59], [8.308, 3.332, 13.98], [8.777, 8.746, 15.62], [3.678, 2.407, 18.496], [6.962, 2.332, 17.01], [5.231, 1.456, 21.07], [3.481, 8.119, 20.586], [1.73, 5.265, 22.596], [5.23, 5.266, 22.597], [7.047, 7.604, 18.217], [1.73, 1.456, 21.072], [8.731, 2.825, 22.545], [2.225, 6.022, 16.383], [6.683, 4.489, 13.953], [8.726, 5.266, 22.598], [6.978, 5.592, 20.783], [8.465, 9.239, 17.677], [6.984, 8.12, 20.585], [1.73, 8.074, 22.539], [6.982, 0.344, 20.782], [1.731, 0.015, 22.598], [4.003, 8.9, 18.588], [10.479, 4.12, 22.174], [1.643, 8.68, 15.793], [5.43, 1.427, 18.948], [8.514, 4.537, 15.757], [8.732, 1.457, 21.073], [10.478, 5.592, 20.784], [2.421, 4.091, 14.656], [9.672, 1.059, 11.717], [1.4, 0.454, 17.818], [1.092, 8.268, 14.038], [5.124, 7.132, 18.942], [5.513, 3.088, 13.483], [9.536, 4.969, 13.586], [9.885, 8.387, 18.768], [3.312, 10.317, 10.917], [4.827, 5.561, 17.967], [9.563, 5.52, 18.304], [8.554, 9.093, 9.971]]}, "structure_after_r2SCAN": {"cell_angstrom": [10.5, 10.5, 28.0], "elements": "O O O O O O Si O O O O O Si Si O O Si O O Si O O Si Si O O O Si O Si Si O O O O O Si O O O Si O O Si Si Si O Si Si Si Si Si O O Si Si O O O O O Si O O Si O O O O O O O Hf O Hf Hf O Hf Hf Hf O Hf O O O O O O O Hf Hf O Hf Hf O O O O Hf O O O Hf O O O O Hf O O O O O Hf O O O Hf Hf Hf O Hf O O O Hf Hf O O O O O O O O O O Hf Hf O O O Hf O O Li Li Li O Li O Li O Li Li Li", "tags": "110111010000111101000011111101010110011010100010111110011111100110000001211121212222122121212111212211212112111221112111122221221122122221211122111111111111", "positions_angstrom": [[7.897, 5.043, 10.801], [3.878, 2.899, 12.523], [5.738, 10.232, 6.513], [2.341, 7.712, 18.35], [7.186, 1.591, 13.947], [3.996, 4.634, 10.346], [6.43, 6.566, 7.742], [0.168, 6.314, 11.534], [1.25, 0.537, 7.626], [0.655, 1.933, 5.506], [3.642, 8.702, 6.951], [6.142, 5.999, 9.263], [6.855, 6.292, 10.771], [4.084, 6.278, 10.547], [10.051, 1.269, 9.302], [8.71, 2.776, 11.944], [0.728, 7.141, 8.142], [2.16, 1.799, 9.718], [9.621, 7.134, 5.596], [8.644, 1.46, 8.481], [10.139, 5.967, 7.9], [3.02, 0.403, 5.833], [2.598, 7.453, 16.767], [0.422, 0.93, 15.346], [7.532, 10.118, 15.679], [10.266, 10.015, 14.956], [6.747, 9.57, 13.142], [0.509, 5.304, 12.756], [0.461, 9.756, 5.401], [3.322, 4.503, 15.98], [0.999, 1.764, 8.663], [4.606, 2.007, 10.164], [2.16, 6.698, 7.49], [1.002, 7.66, 9.609], [4.844, 5.034, 15.846], [4.944, 6.432, 7.027], [1.363, 0.512, 6.01], [7.836, 2.56, 9.423], [3.29, 3.265, 16.995], [7.773, 0.113, 8.254], [3.528, 0.898, 9.811], [8.379, 9.39, 6.084], [7.617, 7.692, 11.142], [7.14, 9.61, 7.141], [4.124, 10.233, 6.891], [3.674, 7.267, 7.662], [6.172, 3.374, 11.437], [10.28, 2.947, 6.491], [1.322, 7.36, 11.146], [6.656, 0.136, 14.394], [2.325, 9.994, 12.19], [7.704, 3.392, 10.865], [10.453, 2.188, 14.379], [0.056, 8.493, 7.547], [9.87, 8.713, 6.094], [4.586, 3.305, 11.117], [1.49, 0.868, 12.34], [1.207, 6.186, 13.919], [5.402, 6.446, 11.513], [8.883, 9.84, 11.56], [5.131, 0.261, 14.918], [9.252, 5.818, 6.544], [8.962, 2.128, 7.029], [2.773, 6.699, 11.388], [8.034, 8.814, 12.436], [9.746, 4.379, 5.9], [3.961, 7.389, 9.257], [6.796, 8.162, 7.805], [7.65, 5.815, 6.949], [4.055, 0.388, 8.384], [0.745, 3.134, 7.806], [1.256, 8.762, 11.928], [5.489, 6.53, 21.078], [8.967, 6.753, 19.018], [3.435, 9.956, 15.489], [6.898, 5.36, 15.7], [5.488, 2.646, 22.551], [7.124, 3.322, 18.574], [3.738, 3.942, 22.181], [10.509, 2.614, 18.422], [1.989, 2.647, 22.554], [7.24, 9.193, 22.179], [10.739, 0.163, 20.793], [7.238, 2.692, 20.597], [3.093, 9.5, 13.498], [5.491, 7.898, 22.549], [5.488, -0.161, 22.603], [7.324, 7.275, 16.094], [3.736, 2.692, 20.596], [10.672, 5.201, 15.567], [3.738, 9.193, 22.179], [9.024, 3.844, 18.888], [7.236, 3.942, 22.181], [2.018, 2.586, 13.357], [5.163, 3.763, 18.772], [10.105, 6.918, 16.226], [3.738, 0.164, 20.789], [6.981, 5.259, 17.69], [8.986, 6.529, 21.079], [10.742, 7.943, 20.592], [3.526, -0.011, 17.56], [2.074, 0.971, 15.09], [10.739, 9.19, 22.18], [8.872, 1.226, 18.94], [3.74, 5.415, 20.792], [4.144, 8.066, 16.616], [6.164, 9.25, 18.222], [1.988, 6.528, 21.077], [1.93, 1.708, 18.992], [0.533, 4.158, 17.246], [8.728, 8.015, 13.65], [8.989, 7.898, 22.55], [8.988, -0.161, 22.608], [7.453, 0.291, 17.77], [10.689, 1.208, 16.915], [1.24, 3.96, 12.215], [10.739, 2.69, 20.599], [8.486, 3.172, 14.018], [9.008, 8.535, 15.616], [3.934, 2.213, 18.5], [7.226, 2.138, 16.98], [5.49, 1.279, 21.078], [3.74, 7.942, 20.594], [1.988, 5.088, 22.604], [5.488, 5.088, 22.606], [7.297, 7.417, 18.23], [1.988, 1.279, 21.081], [8.99, 2.648, 22.554], [2.439, 5.867, 16.412], [6.863, 4.299, 13.971], [8.985, 5.088, 22.607], [7.237, 5.415, 20.791], [8.716, 9.044, 17.656], [7.242, 7.943, 20.593], [1.988, 7.897, 22.548], [7.241, 0.167, 20.791], [1.989, -0.162, 22.606], [4.261, 8.723, 18.604], [10.737, 3.942, 22.183], [1.886, 8.51, 15.785], [5.711, 1.25, 18.937], [8.731, 4.382, 15.75], [8.99, 1.28, 21.082], [10.736, 5.415, 20.793], [2.402, 3.954, 14.763], [9.8, 0.946, 11.8], [1.66, 0.31, 17.821], [1.404, 8.077, 14.02], [5.365, 6.953, 18.941], [5.701, 2.878, 13.523], [9.742, 4.78, 13.594], [10.155, 8.192, 18.766], [3.292, 10.195, 10.86], [5.059, 5.364, 17.994], [9.784, 5.337, 18.256], [8.677, 9.014, 9.996]]}, "run_times": ["melt and quench of 2 cells with the learned potential PET-MAD, 64 runs (156 atoms): 1,979 to 5,468 s each on 4 vCPUs (AMD EPYC, Intel Xeon).", "r²SCAN relaxation, 126 runs (156 atoms): 79 to 797 s each on 16 vCPUs (AMD EPYC, Intel Xeon).", "HSE06 single point, 4 runs (156 atoms): 360 to 636 s each on 16 vCPUs (AMD EPYC, Intel Xeon)."]}